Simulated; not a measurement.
{"formula": "Ta2PdTe6", "space_group": "C2/m", "property": "one free layer's structure and bands, and the energy to peel it off the crystal", "method": {"name": "r²SCAN+rVV10", "program": "dft", "known_error": "In our tests its exfoliation energies lay within the wide scatter of measurements for three crystals and 35% under the one measurement for a fourth, and of gapless layers only graphene has been compared, whose work function it put 0.3 eV too low."}, "notes": ["The layer's values leave out spin–orbit coupling.", "The shortest contact between the crystal's layers is Te–Te.", "The layer was relaxed with about 14 Å of vacuum between its images, keeping its symmetry, and wasn't tested for distortions or unstable vibrations. Its cell is converged to about 0.3% by its stress, with any steps made between relaxations in fixed cells.", "The space group and the ground state are the bulk crystal's, as are the sizes of the errors in the later notes, though their warnings about the method hold for the layer too."], "caution": "Some of these results are doubtful; see the notes after them.", "values": {"exfoliation_energy_meV_per_Å2": 21.7, "exfoliation_energy_meV_per_atom": 89, "layer_band_gap_eV": 0.0, "layer_states_at_fermi_level_per_eV_per_atom": 0.2, "layer_band_overlap_eV": 0.22, "layer_work_function_eV": 4.84, "layer_magnetic_order": "none", "layer_thickness_between_outermost_nuclei_Å": 4.16, "layer_strain_when_freed_percent": {"least": -6.0, "greatest": 5.2}, "layer_spacing_in_the_crystal_Å": 6.75, "shortest_contact_between_layers_Å": 3.79}, "structure": {"free_layer": {"layer_group_in_its_standard_setting": "p-1", "cell": {"a": 3.618, "b": 10.059, "gamma": 93.9}, "columns": ["element", "x", "y", "height_Å"], "atoms": [["Pd", 0.0, 0.0, 0.0], ["Ta", 0.2824, 0.7086, -0.456], ["Ta", 0.7176, 0.2914, 0.456], ["Te", 0.8114, 0.8499, -2.08], ["Te", 0.1943, 0.2062, -1.527], ["Te", 0.7501, 0.5142, -1.462], ["Te", 0.2499, 0.4858, 1.462], ["Te", 0.8057, 0.7938, 1.527], ["Te", 0.1886, 0.1501, 2.08]], "relaxed_in": "r²SCAN+rVV10"}, "bulk_crystal": {"cell": {"a": 13.697, "b": 3.595, "c": 11.284, "beta": 116.92}, "sites": [["Pd", "2a", 0, 0, 0], ["Ta", "4i", 0.3257, 0, 0.7134], ["Te", "4i", 0.0016, 0, 0.2347], ["Te", "4i", 0.2146, 0, 0.1233], ["Te", "4i", 0.3378, 0, 0.4596]], "relaxed_in": "r²SCAN+rVV10", "starting_structure": "a calculated one from the Alexandria database"}}, "ground_state": {"method": "r²SCAN+rVV10", "program": "dft", "energy_above_hull_meV_per_atom": 18, "magnetic_order": "none"}, "notes_on_the_results": {"notes": ["The layer's bands overlap only slightly, and the method makes gaps too narrow, so the real layer may have one."]}, "run_times": {"this_property": ["r²SCAN+rVV10 single point, 15 runs (9 atoms): from 9 s (90 k-points, cell with vacuum) to 2.4 min (960 k-points) on 16 vCPUs, summing to 16 min.", "r²SCAN+rVV10 relaxation in a fixed cell, 10 runs (9 atoms, 96 k-points, cell with vacuum): from 17 s (6 steps) to 87 s (4 steps) on 16 vCPUs, summing to 6.5 min.", "r²SCAN+rVV10 single point with band energies, 3 runs (9 atoms, 90 k-points, cell with vacuum): from 18 s (bands at 200 k-points) to 30 s (bands at 90 k-points) on 16 vCPUs, summing to 71 s.", "Together these used 6.2 vCPU-hours."]}}